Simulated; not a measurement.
{"formula": "KTlMn2Cl6", "space_group": "C2/c", "property": "Bader charges", "method": {"name": "r²SCAN+U+rVV10 (U = 1.7 eV on Mn), with Bader's analysis of the density", "program": "our DFT code", "known_error": "In our tests on over 100 crystals, our DFT code's and VASP's mean charges of an element differed by 0.01 e in the median, and by about 0.3 e at most, in perchlorates, where our DFT code's match a calculation with all the electrons."}, "notes": ["A Bader charge is not an oxidation state: in a salt it's usually smaller, and in an alloy it also counts how the atoms share the space.", "Our own script averages the atoms' charges, and gives any maximum of the density on a bond between two like atoms of a non-metal or metalloid to those atoms.", "The values leave out spin–orbit coupling.", "The remaining notes are on the crystal's structure and ground state.", "In our tests on five chlorides and bromides, the gap in r²SCAN with a U was up to 1.5 eV too narrow.", "With spin–orbit coupling a gap in r²SCAN+U+rVV10 is usually too narrow, so it needn't be nearer the real one than the gap without.", "r²SCAN+U+rVV10 can choose the wrong magnetic order, or give one to a crystal that really has none."], "caution": "The crystal's structure or ground state is in some doubt; see the notes after the results.", "values": {"mean_charges_e": {"K": 0.85, "Tl": 0.77, "Mn": 1.42, "Cl": -0.74}, "mean_basin_volumes_Å3": {"K": 20.1, "Tl": 32.5, "Mn": 14.0, "Cl": 34.3}}, "structure": {"cell": {"a": 14.306, "b": 11.236, "c": 7.475, "beta": 104.71}, "sites": [["K", "4e", 0, 0.1043, 0.25], ["Tl", "4e", 0, 0.6788, 0.25], ["Mn", "8f", 0.2211, 0.4062, 0.2292], ["Cl", "8f", 0.1119, 0.1063, 0.6477], ["Cl", "8f", 0.153, 0.2253, 0.1102], ["Cl", "8f", 0.1507, 0.4503, 0.4894]], "relaxed_in": "r²SCAN+U+rVV10 (U = 1.7 eV on Mn)", "starting_structure": "a calculated one from the Alexandria database"}, "ground_state": {"method": "r²SCAN+U+rVV10", "program": "our DFT code", "energy_above_hull_meV_per_atom": 90, "magnetic_order": "antiferromagnetic"}, "notes_on_the_results": {"notes": ["The remaining notes are on the crystal's structure and ground state.", "The crystal's relaxation moved far from the starting structure."]}, "run_times": {"this_property": ["Our DFT code, r²SCAN+U+rVV10 single point with Bader charges (20 atoms, 75 k-points, spin-polarised): 99 s on 16 vCPUs (Intel Xeon)."]}}